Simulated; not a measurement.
{"formula": "AuGaTe2", "space_group": "P1", "property": "effective masses", "method": {"name": "r²SCAN+rVV10 without spin–orbit coupling or phonons, as the bare bands' conductivity masses, averaged over each edge's carriers at 300 K", "program": "The DFT code and BoltzTraP2 26.3.1"}, "notes": ["A carrier's mass is the harmonic mean over directions.", "The distance to the next band is the least at one k-point, among the states within 0.1 eV of the edge.", "Spin–orbit coupling on its heavy atoms can change the masses markedly.", "Coordinates of k are in the reciprocal axes of the conventional cell.", "The remaining notes are on the crystal's structure and ground state.", "Without spin–orbit coupling, a narrow gap in r²SCAN+rVV10 of a compound of Sb, Te, Hg or Tl can be too wide as well as too narrow."], "caution": "Some of these results are doubtful; see the notes after them.", "values": {"electron_mass_mₑ": 0.36, "electron_masses_by_direction_mₑ": {"at 17° from [1−1−1]": 0.21, "at 14° from b": 0.38, "at 19° from [101]": 1.0}, "electron_mass_within_layers_mₑ": 0.4, "electron_density_of_states_mass_mₑ": 0.43, "effective_density_of_conduction_states_at_300_K_per_cm3": 7e+18, "conduction_bottom_at": "zone-boundary point k = (0.5, 0.5, 0)", "distance_to_the_next_conduction_band_eV": 1.03, "hole_mass_mₑ": 0.5, "hole_masses_by_direction_mₑ": {"at 7° from [1−11]": 0.27, "at 18° from [10−1]": 0.56, "at 20° from [111]": 1.7}, "hole_mass_within_layers_mₑ": 0.51, "hole_density_of_states_mass_mₑ": 1.0, "effective_density_of_valence_states_at_300_K_per_cm3": 2.6e+19, "valence_top_at": "near k = (−0.15, 0.23, 0.33)", "distance_to_the_next_valence_band_eV": 0.54}, "structure": {"cell": {"a": 4.31, "b": 4.782, "c": 5.886, "alpha": 90.92, "beta": 91.19, "gamma": 85.56}, "sites": [["Au", "1a", 0, 0, 0], ["Ga", "1a", 0.3808, 0.5982, 0.1069], ["Te", "1a", 0.4563, 0.2251, 0.7877], ["Te", "1a", 0.8656, 0.6863, 0.3591]], "relaxed_in": "r²SCAN+rVV10", "starting_structure": "a calculated one from the Alexandria database"}, "ground_state": {"method": "r²SCAN+rVV10", "program": "dft", "energy_above_hull_meV_per_atom": 86, "magnetic_order": "none"}, "notes_on_the_results": {"notes": ["The gap of these bands, 0.52 eV, is well under HSE06's with spin–orbit coupling, 0.88, so a light band's mass is probably too light.", "The remaining notes are on the crystal's structure and ground state.", "Another structure of this formula, one built by analogy with a form of AuAlTe₂, in space group Ibam, lies 83 meV per atom below the crystal."], "on_the_method": {"known_error": "These bands' gap is far from HSE06's, which our tests don't cover, and a light band's mass can then be off by a factor of two or more."}}, "run_times": {"this_property": ["r²SCAN+rVV10 single point with band energies, 5 runs (4 atoms, 180 k-points): from 11 s (bands at 276 k-points) to 16 s (bands at 264 k-points) on 16 vCPUs (Intel Xeon), summing to 66 s.", "r²SCAN+rVV10 single point with band energies (4 atoms, 180 k-points, bands at 1 k-point): 18 s on 4 vCPUs (Intel Xeon).", "BoltzTraP2, band interpolation and Boltzmann transport (4 atoms, 3 bands, 712 irreducible k-points): 16 s on 4 vCPUs (AMD EPYC).", "Together these used 20 vCPU-minutes."]}}